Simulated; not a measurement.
{"material": "amorphous Zr₃₈Hf₃₇Ti₂₅ oxide", "family": "amorphous high-κ oxides", "design": {"base": "Ti", "second": "Hf", "second_percent": 37, "third": "Zr", "third_percent": 38, "fourth": null, "fourth_percent": 0, "nitrogen": 0}, "nominal_atomic_percent": {"Hf": 12.33, "O": 66.67, "Ti": 8.33, "Zr": 12.67}, "method": "One cell of this glass, which learned potentials quenched from the melt and DFT then relaxed. One cell's values scatter about the glass's. Springs kept the hot anions from pairing. So fast a quench leaves more disorder than a real glass has, and the composition may really crystallise or unmix. VASP then calculated the cells in r²SCAN+rVV10 at one k-point, without spin. A cell counts as relaxed if no force is over 0.15 eV/Å. A learned potential proposes how the ions follow a strain or a field, and directions in which it slides are pinned. That can leave one cell's modulus a fifth too high. The moduli are Voigt's averages, an upper bound. Neighbours are counted within 1.32 times the cation's usual distance to its three nearest anions, and their means are over the cations. The mean bond length averages each kind of bond's median. The formation energy is from the elements' crystals and molecules, whose runs had their own cutoff and k-meshes, with no correction. The electrons' responses are plain r²SCAN's. The spectrum is of independent electrons on a finer mesh, with the empty bands raised by HSE06's shift. Tauc's line is fitted where α is 30,000 to 200,000 per cm, and no gap is given where it ends well below the cells' lowest transitions. The index is at 633 nm, from ε∞ in a finite field, with that spectrum's dispersion.", "check_against_measurements": {"summary": "Against measurements on dense films and bulk glasses of oxides and oxynitrides, this method's mean error, and its root-mean-square error in a change, were: density 1% low and 5% (45 cases); Young's modulus 18% low and 21% (29 cases); index 1% high and 3% (34 cases); dielectric constant κ 3% low and 37% (76 cases); Tauc gap 13% low and 23% (31 cases, and 1 with no value). Over amorphous materials of all sorts, they were 1% high and 2% for 50 bond lengths, and 1% high and 13% for 53 coordination numbers. No formation energy or thermal conductivity was compared.", "properties": {"density": {"bar": "met", "least_change_taken_as_resolved": "12%"}, "Young's modulus": {"bar": "missed, with an error in a change of 21% (23% among films), against a bar of 11% and 64% for predicting no change", "least_change_taken_as_resolved": "26%"}, "refractive index": {"bar": "missed, with an error in a change of 4.1% among films, against a bar of 3.5% and 19% for predicting no change", "least_change_taken_as_resolved": "7%"}, "dielectric constant κ": {"bar": "missed, with an error in a change of 37% (45% among films), against a bar of 15% and 90% for predicting no change", "least_change_taken_as_resolved": "57%"}, "Tauc gap": {"bar": "missed, with an error in a change of 23%, against a bar of 9% and 39% for predicting no change", "least_change_taken_as_resolved": "26%"}, "mean bond length": {"bar": "missed, with an error in a change of 2.7% among films, against a bar of 2% and 22% for predicting no change", "least_change_taken_as_resolved": "4%"}, "mean coordination number": {"bar": "missed, with an error in a change of 13% (15% among films), against a bar of 10% and 69% for predicting no change", "least_change_taken_as_resolved": "17%"}}}, "known_limit": "In the comparison with measurements, five of nine films with much La or Zr had a calculated κ of 1.6 to 1.8 times the measured one, though two of LaLuO₃ had a third too little. So a rise in κ that comes from adding either may not be real.", "atoms_in_the_cell": {"Hf": 12, "O": 66, "Ti": 8, "Zr": 13}, "density_g_per_cm3": 6.717, "youngs_modulus_gpa": 133.606, "mean_coordination": 6.485, "mean_bond_length_angstrom": 2.097, "formation_energy_ev_per_atom": -3.612, "static_dielectric_constant": 24.676, "refractive_index": 2.216, "tauc_gap_ev": 4.411, "bulk_modulus_gpa": 117.053, "shear_modulus_gpa": 51.004, "electronic_dielectric_constant": 4.727, "hse06_gap_between_levels_at_gamma_ev": 4.219, "failures": [], "structure_from_the_learned_potential": {"cubic_cell_side_angstrom": 10.58, "positions_angstrom": {"Hf": [[3.942, 9.922, 4.187], [7.045, 0.316, 6.455], [6.868, 9.16, 2.623], [0.001, 5.449, 5.548], [8.238, 6.237, 2.522], [8.884, 2.977, 7.265], [0.542, 10.074, 10.474], [3.479, 6.902, 2.943], [3.93, 3.528, 3.445], [8.793, 8.303, 5.239], [5.57, 3.658, 7.906], [5.964, 6.537, 5.109]], "O": [[0.742, 1.237, 3.672], [5.681, 2.648, 3.775], [7.348, 7.544, 3.948], [8.768, 2.552, 10.444], [6.981, 3.258, 1.753], [1.781, 6.384, 5.006], [3.802, 10.154, 8.627], [2.008, 3.114, 9.977], [5.725, 10.039, 0.498], [2.013, 3.283, 2.479], [3.596, 4.243, 7.928], [4.051, 2.161, 1.694], [2.355, 1.888, 7.122], [1.681, 6.409, 2.081], [2.958, 3.58, 5.227], [2.335, 8.454, 3.829], [5.534, 4.541, 9.882], [4.227, 7.56, 1.196], [0.721, 9.414, 7.693], [2.318, 7.227, 7.38], [7.851, 10.148, 4.521], [3.947, 5.019, 1.892], [3.414, 9.994, 2.139], [6.95, 7.556, 1.302], [9.797, 6.951, 1.275], [4.184, 5.592, 4.356], [2.358, 5.814, 9.79], [3.151, 1.373, 4.087], [7.527, 3.778, 8.467], [8.946, 8.773, 2.751], [7.535, 2.182, 5.872], [10.287, 6.652, 9.039], [0.252, 1.514, 1.203], [8.811, 4.439, 5.858], [8.759, 9.713, 6.75], [1.327, 4.79, 6.998], [9.095, 9.309, 10.063], [6.314, 1.869, 10.291], [6.734, 5.246, 3.65], [1.76, 8.469, 10.209], [7.841, 0.197, 1.6], [10.511, 3.41, 8.459], [7.173, 7.587, 6.444], [8.82, 2.001, 3.397], [0.516, 3.577, 4.668], [2.378, 0.332, 0.101], [4.688, 7.761, 9.352], [0.155, 4.15, 0.891], [10.56, 9.264, 4.599], [8.254, 1.096, 8.132], [2.701, 10.058, 5.893], [4.974, 8.099, 3.85], [7.004, 7.015, 9.086], [0.053, 0.95, 9.215], [5.285, 1.737, 7.431], [4.685, 7.143, 6.63], [10.205, 7.278, 6.36], [5.638, 0.053, 3.226], [7.766, 5.433, 0.481], [9.045, 4.464, 3.031], [5.716, 4.756, 6.287], [5.18, 10.228, 5.932], [0.525, 9.749, 1.903], [9.782, 6.671, 3.97], [10.447, 1.531, 6.361], [6.544, 9.714, 8.295]], "Ti": [[5.926, 7.994, 7.899], [1.462, 7.111, 8.98], [1.925, 3.398, 8.156], [10.532, 2.693, 10.228], [1.644, 2.145, 5.216], [3.846, 0.474, 7.177], [10.108, 0.169, 7.532], [7.244, 3.645, 10.574]], "Zr": [[1.439, 8.415, 5.922], [2.167, 4.71, 0.842], [2.276, 1.092, 2.033], [10.48, 3.116, 2.729], [5.618, 6.458, 0.05], [0.405, 7.888, 2.757], [5.919, 1.516, 1.808], [8.806, 7.235, 10.128], [9.541, 0.122, 3.197], [7.521, 3.434, 4.161], [3.234, 5.529, 6.299], [7.415, 0.194, 9.941], [3.822, 9.368, 0.066]]}}, "structure_relaxed_by_dft": {"cubic_cell_side_angstrom": 10.562, "positions_angstrom": {"Hf": [[3.933, 9.903, 4.177], [7.026, 0.311, 6.441], [6.852, 9.144, 2.598], [0.006, 5.442, 5.514], [8.22, 6.228, 2.513], [8.87, 2.967, 7.247], [0.549, 10.048, 10.44], [3.465, 6.88, 2.951], [3.934, 3.523, 3.433], [8.774, 8.29, 5.226], [5.561, 3.641, 7.894], [5.957, 6.529, 5.096]], "O": [[0.741, 1.233, 3.667], [5.676, 2.639, 3.77], [7.332, 7.54, 3.93], [8.73, 2.518, 10.424], [6.979, 3.26, 1.759], [1.787, 6.367, 4.972], [3.801, 10.147, 8.625], [1.988, 3.108, 9.962], [5.742, 10.008, 0.519], [2.013, 3.289, 2.483], [3.589, 4.223, 7.91], [4.051, 2.172, 1.691], [2.349, 1.879, 7.116], [1.674, 6.396, 2.063], [2.954, 3.563, 5.217], [2.328, 8.443, 3.819], [5.521, 4.524, 9.859], [4.214, 7.555, 1.205], [0.726, 9.397, 7.705], [2.311, 7.201, 7.356], [7.837, 10.135, 4.515], [3.951, 5.019, 1.882], [3.413, 9.976, 2.132], [6.942, 7.54, 1.287], [9.773, 6.948, 1.265], [4.179, 5.565, 4.349], [2.383, 5.806, 9.771], [3.151, 1.365, 4.08], [7.509, 3.761, 8.455], [8.926, 8.753, 2.741], [7.518, 2.179, 5.863], [10.29, 6.65, 9.03], [0.25, 1.518, 1.2], [8.806, 4.436, 5.854], [8.747, 9.698, 6.739], [1.314, 4.775, 6.974], [9.086, 9.298, 10.043], [6.287, 1.87, 10.278], [6.716, 5.247, 3.639], [1.779, 8.454, 10.204], [7.835, 0.212, 1.611], [10.48, 3.417, 8.453], [7.158, 7.586, 6.427], [8.801, 2.001, 3.403], [0.515, 3.566, 4.653], [2.37, 0.346, 0.096], [4.67, 7.754, 9.339], [0.142, 4.149, 0.888], [10.542, 9.253, 4.591], [8.237, 1.096, 8.113], [2.691, 10.043, 5.887], [4.96, 8.072, 3.844], [6.978, 6.992, 9.067], [0.043, 0.956, 9.2], [5.285, 1.714, 7.403], [4.676, 7.117, 6.63], [10.194, 7.264, 6.346], [5.625, 0.048, 3.229], [7.753, 5.422, 0.479], [9.042, 4.468, 3.042], [5.717, 4.737, 6.276], [5.17, 10.181, 5.929], [0.524, 9.734, 1.883], [9.757, 6.671, 3.96], [10.418, 1.535, 6.358], [6.542, 9.701, 8.285]], "Ti": [[5.906, 7.986, 7.884], [1.482, 7.106, 8.971], [1.912, 3.392, 8.143], [10.492, 2.694, 10.209], [1.648, 2.137, 5.203], [3.84, 0.471, 7.165], [10.086, 0.162, 7.525], [7.219, 3.641, 10.556]], "Zr": [[1.434, 8.399, 5.912], [2.156, 4.701, 0.844], [2.273, 1.103, 2.015], [10.456, 3.107, 2.722], [5.584, 6.442, 0.058], [0.4, 7.878, 2.744], [5.919, 1.515, 1.819], [8.781, 7.219, 10.101], [9.517, 0.122, 3.188], [7.515, 3.437, 4.161], [3.234, 5.506, 6.289], [7.42, 0.21, 9.926], [3.821, 9.36, 0.083]]}}, "run_times": ["melt and quench on the learned potential PET-MAD-S 1.6 (with VASP's single points, to correct its pressure), 6 runs (99 to 102 atoms): 7,710 to 10,504 s each on 4 vCPUs (AMD EPYC).", "r²SCAN+rVV10 relaxation in VASP, 6 runs (99 to 102 atoms): 421 to 2,692 s each on 16 vCPUs (AMD EPYC, Intel Xeon).", "r²SCAN response to a field in VASP, 4 runs (99 to 102 atoms): 1,242 to 2,756 s each on 16 vCPUs (AMD EPYC, Intel Xeon).", "r²SCAN+rVV10 force constants in VASP, 4 runs (99 to 102 atoms): 619 to 1,038 s each on 16 vCPUs (AMD EPYC, Intel Xeon).", "r²SCAN+rVV10 elastic constants in VASP, 6 runs (99 to 102 atoms): 1,069 to 2,001 s each on 16 vCPUs (AMD EPYC, Intel Xeon).", "HSE06 levels in VASP, 4 runs (99 to 102 atoms): 173 to 377 s each on 16 vCPUs (AMD EPYC, Intel Xeon).", "r²SCAN optical spectrum in VASP, 4 runs (99 to 102 atoms): 837 to 1,897 s each on 16 vCPUs (AMD EPYC, Intel Xeon)."]}